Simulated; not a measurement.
{"fragment": "Al(N(CH3)2)(hfac)", "formula": "AlC7H7NO2F6", "abbreviations": {"hfac": "hexafluoroacetylacetonate, C5HO2F6"}, "face": "θ-CuAl₂(101)", "about": "Part of a network of reactions for the thermal atomic layer deposition of CuAl2 on itself. The slab was cut from the crystal at rev-vdW-DF2's lattice (a = 6.044, c = 4.870 Å), and is 6.3 Å thick, with its lowest 42% of atoms held and Al and Cu outermost. In rev-vdW-DF2 its surface energy is 20% above that of the lowest face that was tried, (001), at chemical potentials midway between those of the film's equilibria with its two neighbouring solids. In rev-vdW-DF2's tests of this slab with Cl, CO and an adatom, a finer k-mesh than the energies' moved an energy of adsorption by up to 0.03 eV (2.5%), a wider cell (where the site was the same) by 0.01 eV (1.1%), and more held layers by 0.11 eV (10.4%), where the percentages are of those energies' mean size. By rev-vdW-DF2's static energies this ending would take up more Al even at the film's Al-poor limit, so a lone fragment here binds to a face that would probably be partly covered. The film is taken to be this form of the crystal, though it may grow in another, or be amorphous.", "method": "Plane-wave PAW DFT. rev-vdW-DF2 made the structures and vibrations, from starts that learned potentials proposed, and r²SCAN+rVV10, optB88-vdW and RPBE are single points on those structures. optB88-vdW is close kin to rev-vdW-DF2, so their agreement shows little, and RPBE has no dispersion, so it binds large fragments too weakly. A star marks what is adsorbed. Each fragment is alone in its cell on a clean face, where a film that grows is crowded and rough. Energies are electronic, with no zero-point energy unless they say so. The slab is Al64Cu32, with its lowest 40 atoms held, in a cell of 1.88 nm² by 25 Å, with a dipole correction. Its k-mesh is 2×2 shifted for structures and 2×2 shifted for energies, which are extrapolated from a Gaussian smearing of 0.2 eV. Each energy had a search for lower electronic states. rev-vdW-DF2's also tested for a magnet, and the other methods have spin only where it found one. Free molecules and solids were relaxed in rev-vdW-DF2 too, in cells and meshes of their own, and each method has one cutoff for them and the slab. Atoms count as bonded within 1.22 times the sum of their covalent radii plus 0.1 Å, and hollows of different stacking aren't told apart. Wavenumbers are with the slab held still, so by the reduced mass the stretch of a bond to one of its atoms is too low, by up to about half where that atom is much the lighter.", "search": "The learned potential PET-MAD relaxed 112 starts, which were made by docking it at random sites. It then tried 96 changes to the lowest. Another learned potential relaxed 144 more starts. DFT relaxed 4 of the proposed structures.", "known_errors": ["Against 9 binding energies of H, O and small molecules on Ru, Rh and Ir, derived from measurements, the mean absolute error was 0.33 eV (29% of the mean size) in rev-vdW-DF2, 0.49 (43%) in r²SCAN+rVV10, 0.33 (29%) in optB88-vdW and 0.29 (25%) in RPBE. In rev-vdW-DF2, all of them were too strong. RPBE's error is mostly that of NH₃ and two alkanes, which it binds too weakly or not at all. In rev-vdW-DF2, 7 differences between them of over 0.2 eV (0.61 on average) were 25% off, and 100% had the right sign. So rev-vdW-DF2 missed our pass mark (0.2 eV and 25%, with differences under 50% off and 85% right in sign). Trends between faces are barely tested. No measured case had a halogen, a precursor or a large ligand, or was on Mo or a compound.", "In all 26 whole reactions that were checked against tabulated enthalpies (of metal halides, carbonyls and RuO₄), all four methods put the way from the gaseous precursor to the film too far uphill, by a mean 1.6 to 1.9 eV a molecule (47% to 57% of the mean size). Their spread doesn't show this error, and how it's shared among the steps is unknown.", "A random 75 early fragments were searched again, about three times as hard and from another seed. In rev-vdW-DF2 that found a state over 0.1 eV lower (3% of a mean formation energy) in 6 of them, by at most 0.8 eV. The larger ones among them had had about 50 to 65 starts on PET-MAD, where later ones have 112."], "first_starts_that_became_something_else_on_PET-MAD": {"Al(CF2C(O)CHC(CF3)O)(N(CH3)2)* + F*": 13, "Al(CF2C(O)CHC(CF3)O)(N(CH3)2)F*": 6, "Al(CF3C(O)CHC(CF)O)(N(CH3)2)* + 2 F*": 2, "Al(CF2C(O)CHC(CF2)O)(N(CH3)2)* + 2 F*": 1, "others": 2}, "formation_energy_eV": {"reaction": "Al(solid) + 7 CH4(g) + NH3(g) + 2 H2O(g) + 6 HF(g) → Al(N(CH3)2)(hfac)* + 17 H2(g)", "rev-vdW-DF2": 7.31, "r²SCAN+rVV10": 7.93, "optB88-vdW": 6.61, "RPBE": 11.43, "range": "4.82 eV, 58% of their mean size (1.32 eV without RPBE)", "signs": "agree"}, "in_rev-vdW-DF2": {"bonded": "Al to 2 Al and 1 Cu; N to 1 Al; O to 1 Al; C to 1 Al", "bonds_to_the_slab_Å": {"Al1–Cu(s)": [2.36], "Al1–Al(s)": [2.79, 2.89], "N6–Al(s)": [2.03], "O11–Al(s)": [1.95], "C12–Al(s)": [2.12]}, "own_bonds_Å": {"Al1–N6": 1.94, "C2–N6": 1.49, "N6–C7": 1.49, "Al1–O11": 1.85, "O11–C12": 1.47, "C12–C13": 1.5, "C13–C15": 1.35, "Al1–O16": 1.76, "C15–O16": 1.34, "C15–C17": 1.52, "C17–F18": 1.36, "C17–F19": 1.35, "C17–F20": 1.35, "C12–C21": 1.52, "C21–F22": 1.36, "C21–F23": 1.36, "C21–F24": 1.37}, "bader_charge_e": -1.11, "bader_charges_e": {"Al1": 2.29, "C2": 0.29, "N6": -1.5, "C7": 0.28, "O11": -1.41, "C12": -0.06, "C13": -0.06, "C15": 0.59, "O16": -1.32, "C17": 1.73, "F18": -0.63, "F19": -0.64, "F20": -0.62, "C21": 1.7, "F22": -0.62, "F23": -0.64, "F24": -0.65}, "work_function_eV": {"clean": 4.58, "with_it": 4.7}, "d_band_centre_of_the_bonded_atoms_when_clean_eV": -3.3, "largest_move_of_a_slab_atom_Å": 0.33, "poses_and_their_eV_above_it_on_the_structures_mesh": [["Al to 2 Al and 1 Cu; N to 1 Al; O to 1 Al; C to 1 Al", 0.0], ["Al to 2 Al and 1 Cu; N to 1 Al; C to 1 Al; O to 1 Al", 0.36], ["Al to 2 Al and 1 Cu; N to 1 Al; O to 1 Al; C to 1 Cu; C to 1 Al", 0.42], ["Al to 2 Al and 1 Cu; N to 1 Al; O to 1 Al; C to 1 Cu; C to 1 Al", 0.66]], "structure_Å": "Al1 0.00 0.00 1.78; C2 -0.18 -2.77 2.68; H3 -0.30 -2.52 3.75; H4 -1.17 -2.76 2.21; H5 0.25 -3.79 2.60; N6 0.72 -1.79 2.02; C7 2.05 -1.80 2.68; H8 1.96 -1.53 3.74; H9 2.73 -1.08 2.19; H10 2.51 -2.80 2.60; O11 -1.79 -0.23 1.38; C12 -2.79 0.77 1.79; C13 -2.19 1.95 2.50; H14 -2.83 2.84 2.56; C15 -1.01 2.00 3.14; O16 -0.09 1.02 3.21; C17 -0.55 3.25 3.87; F18 0.62 3.72 3.36; F19 -1.45 4.26 3.79; F20 -0.34 2.99 5.18; C21 -3.74 0.08 2.76; F22 -3.12 -0.40 3.86; F23 -4.70 0.95 3.17; F24 -4.39 -0.99 2.20; Al(s) -1.63 -0.85 -0.46; Cu(s) 0.74 0.48 -0.40; Al(s) 0.92 -1.96 0.01; Al(s) -3.73 1.45 0.02"}, "run_times": ["a search for a fragment's poses with the learned potential PET-MAD (120 atoms): 1,187 s on 16 vCPUs (AMD EPYC).", "relaxations with a learned potential, and not DFT (120 atoms): 35 s on one shared H100.", "rev-vdW-DF2 relaxation of a slab, 5 runs (96 to 120 atoms): 142 to 627 s each on 16 vCPUs (AMD EPYC, Intel Xeon).", "rev-vdW-DF2 single point on a slab, with a search for lower electronic states, 3 runs (96 to 120 atoms): 40 to 200 s each on 16 vCPUs (AMD EPYC, Intel Xeon).", "r²SCAN+rVV10 single point on a slab, with a search for lower electronic states, 2 runs (96 to 120 atoms): 136 to 159 s each on 16 vCPUs (AMD EPYC, Intel Xeon).", "optB88-vdW single point on a slab, with a search for lower electronic states, 2 runs (96 to 120 atoms): 31 to 62 s each on 16 vCPUs (AMD EPYC, Intel Xeon).", "RPBE single point on a slab, with a search for lower electronic states, 2 runs (96 to 120 atoms): 27 to 46 s each on 16 vCPUs (AMD EPYC).", "rev-vdW-DF2 force constants of an adsorbate by finite differences in the DFT code, 4 runs (120 atoms): 1,194 to 1,780 s each on 16 vCPUs (Intel Xeon)."]}